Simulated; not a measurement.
{"formula": "Ag3TiS4", "space_group": "I-42m", "property": "electric field gradients and quadrupole couplings", "method": {"name": "r²SCAN", "program": "dft", "known_error": "In our tests on 74 crystals, 83 quadrupole couplings of various elements lay typically 10% from the measured ones, and within 25% four times in five, though small ones can be far off."}, "notes": ["The gradients are for atoms at rest. Vzz is the tensor's principal value of largest size. A coupling is the size of eQVzz/h, for the isotope's tabulated quadrupole moment Q (Stone, IAEA, INDC(NDS)-0833, 2021). A site's number counts its element's sites in the structure's order."], "caution": "Some of these results are doubtful; see the notes after them.", "values": {"sites": {"Ag1": {"Vzz_1e21_V_per_m2": 1.39, "asymmetry": 0.0}, "Ag2": {"Vzz_1e21_V_per_m2": -1.68, "asymmetry": 0.0}, "Ti": {"Vzz_1e21_V_per_m2": 0.2, "asymmetry": 0.0, "Vzz_axis": "along c", "isotope": "49Ti", "quadrupole_coupling_size_MHz": 1.18, "highest_NQR_line_MHz": 0.254}, "S": {"Vzz_1e21_V_per_m2": -4.36, "asymmetry": 0.05, "isotope": "33S", "quadrupole_coupling_size_MHz": 7.32, "highest_NQR_line_MHz": 3.66}}}, "structure": {"cell": {"a": 5.672, "c": 11.314}, "sites": [["Ag", "2a", 0, 0, 0], ["Ag", "4d", 0, 0.5, 0.25], ["Ti", "2b", 0, 0, 0.5], ["S", "8i", 0.2317, 0.2317, 0.3846]], "relaxed_in": "r²SCAN", "starting_structure": "a calculated one from the Alexandria database"}, "ground_state": {"method": "r²SCAN", "program": "dft", "energy_above_hull_meV_per_atom": 67, "magnetic_order": "none"}, "notes_on_the_results": {"notes": ["At Ag1, Ag2 and S, a coarser mesh of k-points may change the gradient by up to a quarter, or by 0.04 × 10²¹ V/m² where it is small."]}, "run_times": {"this_property": ["r²SCAN single point with electric field gradients (8 atoms, 2,000 k-points): 12 s on 16 vCPUs (AMD EPYC).", "r²SCAN single point with electric field gradients (8 atoms, 1,024 k-points): 51 s on 4 vCPUs (Intel Xeon).", "Together these used 6.6 vCPU-minutes."]}}